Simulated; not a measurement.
{"formula": "MnTeS4", "space_group": "P2/m", "property": "orbital make-up of the electronic states", "method": {"name": "r²SCAN+rVV10, with Löwdin's projections of the states", "program": "our DFT code", "known_error": "In our tests on 61 crystals, our DFT code and VASP agreed within 0.05 eV on a centre and 1 point on a share nine times in ten, but another choice of orbitals often changes a share by 10 to 60% of itself, and typically moves a centre by 0.1 eV, or by 0.3 for an early metal's d and 0.7 for a metal's p."}, "notes": ["Our DFT code projects the states on free atoms' orbitals, made orthogonal by Löwdin's method, and our own script averages over energy, so counts and shares are approximate.", "A shell's centre is the mean energy of the middle 80% of its filled states, over all its element's atoms, and its marks are the means around their 10% and 90% points. Its count includes its share of the bonds, so a formally empty shell has one too.", "Energies are from the Fermi level, and states are counted down to −12 eV, or −17 for Te 5s, Te 5p and S 3p. A shell may have gaps between its marks, so its centre is a mean and needn't be a level. Weight in a distant band can pull a mark far out, and the centre too.", "Densities of states are of both spins, and are converged to about 5%, except beside narrow peaks and in dips. Those at the Fermi level are averaged over about 0.1 eV, so beside a steep edge they take in its tail.", "The rest of the states lies in shells that aren't named, such as most elements' outer s, or in no orbital, as between the atoms. Most metals' empty p shells aren't projected on, so their neighbours' counts and shares take in part of that weight.", "These states are calculated without spin–orbit coupling, which would split Te 5p.", "The remaining notes are on the crystal's structure and ground state.", "r²SCAN+rVV10 can give a metal moments that are too large, or that the real one lacks, and can choose the wrong order."], "caution": "Some of these results are doubtful; see the notes after them.", "values": {"filled_shells": {"Mn 3d": {"electrons_per_atom": 5.3, "centre_eV": -3.94, "lower_mark_eV": -5.5, "upper_mark_eV": -2.1}, "Te 5s": {"electrons_per_atom": 1.9, "centre_eV": -11.98, "lower_mark_eV": -16.1, "upper_mark_eV": -2.3}, "Te 5p": {"electrons_per_atom": 3.0, "centre_eV": null, "lower_mark_eV": null, "upper_mark_eV": -3.3}, "S 3p": {"electrons_per_atom": 4.5, "centre_eV": -3.61, "lower_mark_eV": -6.3, "upper_mark_eV": -1.4}}, "states_at_the_fermi_level_per_eV_per_atom": 0.047, "mean_states_per_eV_per_atom_in_ranges_from_the_fermi_level": {"−1.5 to 0 eV": 0.25, "−0.3 to 0 eV": 0.046, "0 to 0.3 eV": 0.44, "0 to 1.5 eV": 0.62}, "shares_at_the_fermi_level_percent": {"S 3p": 51, "Mn 3d": 38, "Te 5p": 5, "Te 5s": 1, "the rest": 6}, "states_at_the_fermi_level_per_eV_per_atom_of_its_element": {"Mn 3d": 0.11, "Te 5s": 0.002, "Te 5p": 0.013, "S 3p": 0.036}}, "structure": {"cell": {"a": 6.32, "b": 3.559, "c": 5.664, "beta": 91.52}, "sites": [["Mn", "1a", 0, 0, 0], ["Te", "1e", 0.5, 0.5, 0], ["S", "2m", 0.302, 0, 0.2543], ["S", "2n", 0.1349, 0.5, 0.7674]], "relaxed_in": "r²SCAN+rVV10", "starting_structure": "a calculated one from the Alexandria database"}, "ground_state": {"method": "r²SCAN+rVV10", "program": "our DFT code", "energy_above_hull_meV_per_atom": 88, "magnetic_order": "antiferromagnetic"}, "notes_on_the_results": {"notes": ["Part of Te 5p lies far down, among the s bands, which pull its lower mark down to −13.8 eV, and can pull its centre too, which comes out at −6.43 eV, so neither is given as a value.", "Averaged over about 0.1 eV, the curve that gives the ranges' means has 0.106 at its own Fermi level, so the figures at the Fermi level depend much on how the states are smeared and sampled.", "Within 1.5 eV of the Fermi level the density of states, per eV and atom and averaged over about 0.1 eV, is highest (1.00) at +1.05 eV. It stays above half of that from +0.78 to +1.28 eV. Within 1.5 eV of the Fermi level it is lowest (0.033) at −0.10 eV.", "The remaining notes are on the crystal's structure and ground state.", "The ground state's bands, in r²SCAN+rVV10, touch or overlap only slightly, and that functional can close a real gap."]}, "run_times": {"this_property": ["Our DFT code, r²SCAN+rVV10 single point with density of states (12 atoms, 210 k-points, 1,296-point k-mesh for the density of states, spin-polarised): 48 s on 16 vCPUs (AMD EPYC)."]}}